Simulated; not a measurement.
{"formula": "AuP", "space_group": "Imma", "property": "lattice thermal conductivity", "of": {"temperature_K": 600}, "method": {"name": "the phonons' Boltzmann equation with three-phonon, four-phonon and isotope scattering, and wave-like tunnelling between branches, on forces from r²SCAN", "program": "The DFT code, phono3py 4.13 and FourPhonon 1.3, with our own scripts for the force constants", "known_error": "In our test of r²SCAN near 300 K on 44 crystals that are bonded in three dimensions, it lay typically 13% above single crystals' measured values and 50% above polycrystals', and one in ten was off by a factor of 2."}, "notes": ["The conductivity is a mean over directions, for the perfect lattice as it is at 0 K, whether or not that survives to this temperature.", "The force constants were fitted to the forces in 128 randomly displaced supercells, with Born charges found by perturbation theory with r²SCAN.", "The strongest bonds set the cubic forces' share, which says little of a loosely held atom.", "The carriers' medians are weighted by the heat that each mode carries, and that of the free path needn't be the product of the other two. These medians follow whichever modes still carry the heat, so more scattering can raise them.", "The carriers' speed along a direction is only its part that way, and the figures that name no direction are of the mean.", "Branches are counted from the lowest at each wavevector.", "The phonons' mesh has 4,158 wavevectors, and a listed mode's share of the heat is that of all its equivalent wavevectors together. The modes nearest Γ also stand for the longer waves that the mesh misses, so their shares, and those of the lowest frequencies, depend on the mesh. The four-phonon rates are sampled at random, so the lifetime and share of a mode that is scattered mostly that way can be far off.", "Tunnelling between branches is in the conductivity, and is left out of the shares of the heat and of the medians.", "The grains' walls are taken to scatter every phonon. The values by axis within one grain include tunnelling.", "Wavevectors q are in the reciprocal axes of the conventional cell.", "The values leave out spin–orbit coupling."], "values": {"conductivity_W_per_m_K": 5.9, "conductivity_by_axis_W_per_m_K": {"a": 5.6, "b": 9.0, "c": 3.1}, "isotopically_pure_conductivity_W_per_m_K": 5.9, "conductivity_in_100_nm_grains_W_per_m_K": 4.0, "conductivity_by_axis_within_one_100_nm_grain_W_per_m_K": {"a": 4.4, "b": 5.8, "c": 1.9}, "frequency_below_which_heat_is_carried_in_100_nm_grains_cm-1": {"50%": 67, "90%": 223}, "percent_of_heat_by_the_lowest_three_branches_in_100_nm_grains": 46, "lattice_thermal_diffusivity_mm2_per_s": 3.4, "isochoric_heat_capacity_MJ_per_m3_K": 1.75, "heat_carriers": {"median_free_path_nm": 23, "median_speed_km_per_s": 2.1, "median_lifetime_ps": 14, "percent_of_heat_capacity_that_carries_half_the_heat": 3.4}, "heat_carriers_along_the_best_direction": {"median_speed_km_per_s": 1.8, "median_lifetime_ps": 18, "percent_of_heat_capacity_that_carries_half_the_heat": 1.2}, "heat_carriers_along_the_worst_direction": {"median_speed_km_per_s": 1.2, "median_lifetime_ps": 21, "percent_of_heat_capacity_that_carries_half_the_heat": 0.86}, "frequency_below_which_heat_is_carried_cm-1": {"50%": 41, "90%": 196}, "percent_of_heat_by_frequency_cm-1": {"0 to 25": 29, "25 to 50": 28, "50 to 75": 8, "75 to 100": 7, "100 to 125": 6, "125 to 150": 4, "150 to 175": 6, "175 to 200": 3, "200 to 225": 3, "225 to 250": 3, "over 250": 4}, "percent_of_heat_by_branch": {"1": 27, "2": 21, "3": 12, "4": 2, "5": 11, "6": 6, "7 to 12": 22}, "modes_that_carry_the_most_heat": [{"branch": 2, "at": "q = (0, 1/9, 0)", "equivalent_wavevectors": 2, "frequency_cm-1": 11, "speed_km_per_s": 2.6, "lifetime_ps": 350, "percent_of_heat": 1.5}, {"branch": 1, "at": "q = (0, 1/9, 0)", "equivalent_wavevectors": 2, "frequency_cm-1": 8, "speed_km_per_s": 1.8, "lifetime_ps": 740, "percent_of_heat": 1.5}, {"branch": 3, "at": "q = (0, 1/9, 0)", "equivalent_wavevectors": 2, "frequency_cm-1": 25, "speed_km_per_s": 5.4, "lifetime_ps": 78, "percent_of_heat": 1.4}, {"branch": 2, "at": "q = (0, 1/9, 1/11)", "equivalent_wavevectors": 4, "frequency_cm-1": 9, "speed_km_per_s": 1.5, "lifetime_ps": 490, "percent_of_heat": 1.3}, {"branch": 2, "at": "q = (1/21, 0, 0)", "equivalent_wavevectors": 2, "frequency_cm-1": 8, "speed_km_per_s": 1.5, "lifetime_ps": 660, "percent_of_heat": 1.2}, {"branch": 1, "at": "q = (1/21, 1/9, 1/11)", "equivalent_wavevectors": 8, "frequency_cm-1": 9, "speed_km_per_s": 2.1, "lifetime_ps": 120, "percent_of_heat": 1.1}, {"branch": 1, "at": "q = (0, 1/9, 1/11)", "equivalent_wavevectors": 4, "frequency_cm-1": 7, "speed_km_per_s": 2.8, "lifetime_ps": 110, "percent_of_heat": 1.0}, {"branch": 2, "at": "q = (0, 0, 1/11)", "equivalent_wavevectors": 2, "frequency_cm-1": 10, "speed_km_per_s": 2.2, "lifetime_ps": 290, "percent_of_heat": 1.0}], "heat_capacity_weighted_anharmonic_linewidth_percent_of_frequency": 3.9, "that_linewidth_without_four_phonon_scattering_percent": 1.0, "cubic_forces_at_classical_thermal_displacements_percent_of_harmonic": 23, "four_phonon_percent_of_heat_carrying_phonons_scattering": 32, "tunnelling_percent_of_conductivity": 1}, "structure": {"cell": {"a": 3.28, "b": 8.631, "c": 6.446}, "sites": [["Au", "4a", 0, 0, 0], ["P", "4e", 0, 0.25, 0.136]], "relaxed_in": "r²SCAN", "starting_structure": "a calculated one from the Alexandria database"}, "ground_state": {"method": "r²SCAN", "program": "dft", "energy_above_hull_meV_per_atom": 0, "magnetic_order": "none"}, "notes_on_the_results": {"notes": ["The conductivity would be 120% higher without four-phonon scattering, and 1% lower in the relaxation-time approximation. The rise without four-phonon scattering is more than those collisions' share suggests, partly since it rests on modes with little other scattering, which are sampled coarsely.", "Our own correction for the longest sound waves, which phono3py's mesh samples poorly, gives 7% of the conductivity.", "By the fitted force constants, the lowest optical mode at Γ is 45 cm⁻¹, moving the atoms mostly along c, with 98% of its kinetic energy on Au; and the lowest mode of the waves that double the cell, at q = (0, 1/2, 1/2), is 16 cm⁻¹, moving the atoms mostly along c, with 86% of its kinetic energy on Au and 14% on P. Under 40 cm⁻¹ the fit can be off by tens of cm⁻¹, and can hide a weak instability. A mode can be low because its atoms are heavy, so these shares needn't show which atom is held most loosely.", "A separate calculation of its harmonic spectrum, by frozen waves, found no imaginary mode at its own wavevectors.", "The remaining notes are on the crystal's structure and ground state.", "At its size, the gap in r²SCAN is typically 20 to 40% too narrow, by our tests, and can be under half the real one."]}, "run_times": {"this_property": ["Drawing of randomly displaced supercells: 1 s on 4 vCPUs (AMD EPYC).", "r²SCAN single point, 18 runs (32 atoms): from 7 s (12 k-points) to 22 s (24 k-points) on 16 vCPUs (AMD EPYC), summing to 3.4 min.", "r²SCAN single point, 114 runs: from 9 s (16 atoms, 18 k-points) to 29 s (32 atoms, 9 k-points) on 4 vCPUs (AMD EPYC), summing to 32 min.", "r²SCAN DFPT permittivity and Born charges with their ground state (4 atoms, 288 k-points, further k-points of its own for the field's response): 29 s on 16 vCPUs (AMD EPYC).", "phono3py and FourPhonon, phonon Boltzmann transport with three-phonon scattering and randomly sampled four-phonon processes, after a fit of force constants to given forces (4 atoms, 4,158 three-phonon q-points): 6.8 min on 16 vCPUs (Intel Xeon).", "Together these used 5.0 vCPU-hours."]}}